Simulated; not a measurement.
{"formula": "Nb3MoMn8", "space_group": "P1", "property": "Bader charges", "method": {"name": "r²SCAN, with Bader's analysis of the density", "program": "our DFT code", "known_error": "In our tests on over 100 crystals, our DFT code's and VASP's mean charges of an element differed by 0.01 e in the median, and by about 0.3 e at most, in perchlorates, where our DFT code's match a calculation with all the electrons."}, "notes": ["Sites are numbered by element in the order of the structure's list, and are given only where an element's atoms differ by 0.05 e or more.", "A Bader charge is not an oxidation state: in a salt it's usually smaller, and in an alloy it also counts how the atoms share the space.", "Our own script averages the atoms' charges, and gives any maximum of the density on a bond between two like atoms of a non-metal or metalloid to those atoms.", "Electrons between the atoms, as in an electride, count as an atom's unless the density has a maximum there.", "The remaining notes are on the crystal's structure and ground state.", "A non-collinear magnetic order, of which none was calculated, may be lower.", "r²SCAN can give a metal moments that are too large, or that the real one lacks, and can choose the wrong order."], "structure": {"cell": {"a": 4.949, "b": 4.974, "c": 8.045, "alpha": 90.74, "beta": 90.03, "gamma": 119.49}, "sites": [["Nb", "1a", 0, 0, 0], ["Nb", "1a", 0.0174, 0.0271, 0.3755], ["Nb", "1a", 0.6597, 0.3172, 0.8614], ["Mo", "1a", 0.6691, 0.3275, 0.5036], ["Mn", "1a", 0.0053, 0.5055, 0.1872], ["Mn", "1a", 0.1731, 0.8346, 0.68], ["Mn", "1a", 0.1818, 0.3468, 0.6904], ["Mn", "1a", 0.3476, 0.6736, 0.945], ["Mn", "1a", 0.3542, 0.679, 0.431], ["Mn", "1a", 0.515, 0.0159, 0.1882], ["Mn", "1a", 0.5267, 0.4953, 0.1897], ["Mn", "1a", 0.7017, 0.8469, 0.6845]], "relaxed_in": "r²SCAN", "starting_structure": "a calculated one from the Alexandria database"}, "values": {"mean_charges_e": {"Nb": 0.71, "Mo": -0.11, "Mn": -0.25}, "charges_of_unlike_sites_e": {"Nb1": 0.67, "Nb2": 0.76, "Nb3": 0.7, "Mn1": -0.25, "Mn2": -0.2, "Mn3": -0.25, "Mn4": -0.35, "Mn5": -0.21, "Mn6": -0.25, "Mn7": -0.25, "Mn8": -0.25}, "mean_basin_volumes_Å3": {"Nb": 15.9, "Mo": 17.9, "Mn": 13.4}}, "ground_state": {"method": "r²SCAN", "program": "our DFT code", "energy_above_hull_meV_per_atom": 47, "magnetic_order": "antiferromagnetic"}, "notes_on_the_results": {"notes": ["The remaining notes are on the crystal's structure and ground state.", "The crystal's relaxation began in space group P3m1 with 12 atoms in the primitive cell, and didn't keep that symmetry."]}, "run_times": {"this_property": ["Our DFT code, r²SCAN single point with Bader charges (24 atoms, 300 k-points, spin-polarised): 10 min on 16 vCPUs (AMD EPYC)."]}}